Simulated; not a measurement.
{"material": "amorphous Si₅₃Al₃₇La₁₀ oxide", "family": "silicate glasses and oxynitrides", "design": {"base": "Si", "second": "La", "second_percent": 10, "third": "Al", "third_percent": 37, "fourth": null, "fourth_percent": 0, "nitrogen": 0}, "nominal_atomic_percent": {"Al": 13.38, "La": 3.62, "O": 63.83, "Si": 19.17}, "method": "The learned potential PET-MAD-S 1.6 cooled 6 melts of about 100 atoms (starting temperature 3900 to 4300 K) at 85 to 95 K/ps, with its pressure corrected to DFT's, to 45% of their starting temperature, and then to 300 K in a few ps. r²SCAN+rVV10 then relaxed each glass's atoms and volume at 0 K. Springs kept the hot anions from pairing. So fast a quench leaves more disorder than a real glass has, and the composition may really crystallise or unmix. VASP then calculated the cells in r²SCAN+rVV10 at one k-point, without spin. A cell counts as relaxed if no force is over 0.15 eV/Å. A learned potential proposes how the ions follow a strain or a field, and directions in which it slides are pinned. That can leave one cell's modulus a fifth too high. The moduli are Voigt's averages, an upper bound. Neighbours are counted within 1.32 times the cation's usual distance to its three nearest anions, and their means are over the cations. The mean bond length averages each kind of bond's median. The formation energy is from the elements' crystals and molecules, whose runs had their own cutoff and k-meshes, with no correction. ε∞ and the Born charges are plain r²SCAN's. The spectrum is VASP's r²SCAN+U, with a U of 3 eV on La's 4f shell, in Dudarev's form. It is of independent electrons on a 2×2×2 mesh, with the empty bands raised by HSE06's shift from r²SCAN+U's levels. Tauc's line is fitted where α is 30,000 to 200,000 per cm, and no gap is given where it ends well below the cells' lowest transitions. The index is at 633 nm, from ε∞ in a finite field, with that spectrum's dispersion.", "check_against_measurements": {"summary": "Against measurements on dense films and bulk glasses of oxides and oxynitrides, this method's mean error, and its root-mean-square error in a change, were: density 1% low and 5% (45 cases); Young's modulus 18% low and 21% (29 cases); index 1% high and 3% (34 cases); dielectric constant κ 3% low and 37% (76 cases); Tauc gap 13% low and 23% (31 cases, and 1 with no value). Over amorphous materials of all sorts, they were 1% high and 2% for 50 bond lengths, and 1% high and 13% for 53 coordination numbers. No formation energy or thermal conductivity was compared. Those cases had no U on La, so the Tauc gap and the index with it haven't been compared with measurements.", "properties": {"density": {"bar": "met", "least_change_taken_as_resolved": "12%"}, "Young's modulus": {"bar": "missed, with an error in a change of 21% (23% among films), against a bar of 11% and 64% for predicting no change", "least_change_taken_as_resolved": "26%"}, "refractive index": {"bar": "missed, with an error in a change of 4.1% among films, against a bar of 3.5% and 19% for predicting no change", "least_change_taken_as_resolved": "7%"}, "dielectric constant κ": {"bar": "missed, with an error in a change of 37% (45% among films), against a bar of 15% and 90% for predicting no change", "least_change_taken_as_resolved": "57%"}, "Tauc gap": {"bar": "missed, with an error in a change of 23%, against a bar of 9% and 39% for predicting no change", "least_change_taken_as_resolved": "26%"}, "mean bond length": {"bar": "missed, with an error in a change of 2.7% among films, against a bar of 2% and 22% for predicting no change", "least_change_taken_as_resolved": "4%"}, "mean coordination number": {"bar": "missed, with an error in a change of 13% (15% among films), against a bar of 10% and 69% for predicting no change", "least_change_taken_as_resolved": "17%"}}}, "density_g_per_cm3": {"mean": 3.044, "standard_error": 0.054, "cells": 6}, "youngs_modulus_gpa": {"mean": 84.657, "standard_error": 4.628, "cells": 6}, "refractive_index": {"mean": 1.602, "standard_error": 0.014, "cells": 4}, "static_dielectric_constant": {"mean": 6.718, "standard_error": 0.284, "cells": 4}, "tauc_gap_ev": {"mean": 6.532, "standard_error": 0.067, "cells": 4}, "mean_coordination": {"mean": 4.406, "standard_error": 0.04, "cells": 6}, "mean_bond_length_angstrom": {"mean": 1.83, "standard_error": 0.01, "cells": 6}, "formation_energy_ev_per_atom": {"mean": -3.129, "standard_error": 0.006, "cells": 6}, "reuss_lower_bound_on_youngs_modulus_gpa": 74.796, "neighbours": {"Al": {"O": {"number": 4.212, "median_distance_angstrom": 1.772}}, "La": {"O": {"number": 7.227, "median_distance_angstrom": 2.552}}, "O": {"Al": {"number": 0.88, "median_distance_angstrom": 1.772}, "La": {"number": 0.415, "median_distance_angstrom": 2.552}, "Si": {"number": 1.201, "median_distance_angstrom": 1.623}}, "Si": {"O": {"number": 4.0, "median_distance_angstrom": 1.623}}}, "spectrum": {"note": "Near and below the gap it includes the defect states that so fast a quench leaves.", "photon_energy_ev": [5.5, 6.0, 6.5, 7.0, 7.5, 8.0, 8.5, 9.0, 9.5], "epsilon_2": [0.0, 0.003, 0.025, 0.095, 0.283, 0.585, 0.941, 1.258, 1.523]}, "notes_on_the_results": {"remarks": ["HSE06's highest filled and lowest empty levels at Γ, which may be a defect's, lie 5.90, 5.79, 5.98, 5.48 eV apart in the cells. It puts the six levels on each side of the gap 1.23 eV further apart, on average, than r²SCAN+U does.", "Tauc's line is fitted to the cells' mean r²SCAN+U spectrum of independent electrons, raised by that much, where α is 30,000 to 200,000 cm⁻¹. α first reaches 10,000 cm⁻¹ at 6.75 eV and 100,000 cm⁻¹ at 7.90 eV.", "The cells' own indices are 1.635, 1.598, 1.607, 1.567, and those cells' mean density is 3.013 g/cm³."]}, "run_times": ["melt and quench on the learned potential PET-MAD-S 1.6 (with VASP's single points, to correct its pressure), 6 runs (97 to 102 atoms): 3,992 to 4,408 s each on 4 vCPUs (Intel Xeon).", "r²SCAN+rVV10 relaxation in VASP, 6 runs (97 to 102 atoms): 222 to 847 s each on 16 vCPUs (AMD EPYC, Intel Xeon).", "r²SCAN response to a field in VASP, 4 runs (97 to 102 atoms): 985 to 1,653 s each on 16 vCPUs (AMD EPYC, Intel Xeon).", "r²SCAN+rVV10 force constants in VASP, 4 runs (97 to 102 atoms): 397 to 529 s each on 16 vCPUs (AMD EPYC, Intel Xeon).", "r²SCAN+rVV10 elastic constants in VASP, 6 runs (97 to 102 atoms): 589 to 1,686 s each on 16 vCPUs (AMD EPYC, Intel Xeon).", "HSE06 levels in VASP, 4 runs (97 to 102 atoms): 71 to 345 s each on 16 vCPUs (AMD EPYC, Intel Xeon).", "r²SCAN response to a field in VASP (again, by damped steps, as the Born charges had missed their sum rule) (102 atoms): 1,210 s on 16 vCPUs (AMD EPYC).", "r²SCAN+U levels in VASP, 4 runs (97 to 102 atoms): 115 to 181 s each on 4 vCPUs (AMD EPYC, Intel Xeon).", "r²SCAN+U optical spectrum in VASP, 4 runs (97 to 102 atoms): 416 to 980 s each on 16 vCPUs (AMD EPYC, Intel Xeon)."]}